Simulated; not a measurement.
{"formula": "ZnInAlTe4", "space_group": "I-4", "property": "refractive index and optical absorption", "method": {"name": "r²SCAN with spin–orbit coupling, by independent particles, with the shift that would give HSE06's gap without the coupling, and without excitons, local fields or phonons", "program": "dft", "known_error": "In our tests it missed 15 measured gaps of compounds of Tl, Pb or Bi by 0.4 eV on average, mostly too low, and eight refractive indices were 4% too high."}, "notes": ["Each transition is smeared by 0.1 eV, which limits how well an onset is placed.", "The onsets share the error of HSE06's gap. In our tests on 150 semiconductors to which it gave 1 to 4 eV, HSE06 missed the measured gap by 0.3 eV on average, and was up to about 1 eV too narrow in ionic ones.", "The remaining notes are on the crystal's structure and ground state.", "The gap in r²SCAN+rVV10 is typically 20 to 30% too narrow, by our tests.", "With spin–orbit coupling a gap in r²SCAN+rVV10 is usually too narrow, so it needn't be nearer the real one than the gap without."], "caution": "Some of these results are doubtful; see the notes after them.", "structure": {"cell": {"a": 6.145, "c": 11.891}, "sites": [["Zn", "2a", 0, 0, 0], ["In", "2b", 0, 0, 0.5], ["Al", "2c", 0, 0.5, 0.25], ["Te", "8g", 0.2279, 0.2502, 0.8618]], "relaxed_in": "r²SCAN+rVV10", "starting_structure": "a calculated one, made by putting other elements into a structure from the Materials Project or the Crystallography Open Database and relaxing it with the learned potential PET-OMat"}, "values": {"refractive_index_at_long_wavelengths": 2.82, "electronic_permittivity": 7.95, "refractive_index_at_589_nm": 3.26, "refractive_index_at_589_nm_by_polarisation": {"across c": 3.23, "along c": 3.31}, "birefringence_at_long_wavelengths": 0.002, "birefringence_at_589_nm": 0.076, "abbe_number": null, "onset_of_direct_absorption_at_1_per_μm_eV": 1.82, "onset_above_band_gap_eV": 0.21, "onset_of_direct_absorption_at_10_per_μm_eV": 2.54, "direct_absorption_at_589_nm_per_μm": 2.1, "efficiency_of_an_ideal_solar_cell_0.5_μm_thick_by_direct_absorption_percent": 23.3}, "ground_state": {"method": "r²SCAN+rVV10", "program": "dft", "energy_above_hull_meV_per_atom": 0, "magnetic_order": "none"}, "notes_on_the_results": {"notes": ["Every transition is moved up by 0.36 eV, which without the coupling would make the least direct gap 1.95 eV, as in HSE06. The coupling narrows r²SCAN's least direct gap by 0.27 eV, to 1.32 eV, which the shift makes 1.68 eV. It narrows r²SCAN's band gap by 0.26 eV, and the same change turns the 1.87 eV in HSE06 into 1.61 eV.", "Some polarisation reaches 1 per μm at 1.79 eV, and at 1.90 eV all of them do, a spread of 0.10 eV. By axis, it is first reached at 1.79 eV across c and 1.90 eV along c.", "Up to 9 eV, the mean ε₂, smoothed, has a peak of 13 at 4.9 eV.", "Light of 589 nm lies above the direct gap, so the index there is the real part of a complex one, which we haven't tested and which can change fast with the wavelength. The mean index rises by 0.3508 from 656 to 486 nm, for an Abbe number of 6.5, which doesn't count, since the crystal absorbs at or near those wavelengths.", "Sunlight (AM1.5G) offers 25.1 mA/cm² above the band gap of 1.61 eV, of which a film 500 nm thick on a mirror, with no reflection at its front, absorbs 19.4 by direct transitions. With only the radiative loss of a perfect absorber with that gap, a film's efficiency would be 23.3%.", "Without the coupling, by the same functional and shift, absorption would reach 1 per μm at 2.04 eV, which is 0.17 eV above its band gap of 1.87 eV; the spread between polarisations would be 0.15 eV; at 589 nm the absorption would be 1.6 per μm and the index 3.25; a film's efficiency would be 20.3%."]}, "run_times": {"this_property": ["r²SCAN single point, 2 runs (7 atoms): 10 s (4×4×4 k-mesh) and 17 s (200 k-points) on 4 vCPUs (AMD EPYC).", "r²SCAN single point with band energies, 2 runs (7 atoms, 4×4×4 k-mesh): 16 s (bands at 27 k-points) and 22 s (bands at 62 k-points) on 4 vCPUs (AMD EPYC).", "HSE06 single point with band energies (7 atoms, 75 k-points, bands at 5 k-points): 28 s on 16 vCPUs (AMD EPYC).", "r²SCAN+SOC single point with band energies (7 atoms, 4×4×4 k-mesh, with a search for the band edges over many further k-points): 10 s on 16 vCPUs (AMD EPYC).", "r²SCAN+SOC single point with independent-particle optics (7 atoms, 4×4×4 k-mesh, 16×16×16 k-mesh for the optics, 80 empty bands): 35 min on 16 vCPUs (AMD EPYC).", "r²SCAN single point with independent-particle optics (7 atoms, 4×4×4 k-mesh, 16×16×16 k-mesh for the optics, 40 empty bands): 3.3 min on 16 vCPUs (AMD EPYC).", "r²SCAN single point with independent-particle optics (7 atoms, 75 k-points, 40 empty bands): 2.0 min on 4 vCPUs (AMD EPYC).", "Together these used 10 vCPU-hours."]}}